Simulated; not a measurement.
{"formula": "Zr3Al", "space_group": "Pm-3m", "property": "relaxed structure and ground state", "method": {"name": "optB88-vdW", "program": "VASP 6.6.1", "in_general": "The crystal is relaxed with density functional theory in VASP, a plane-wave PAW code, using optB88-vdW, a nonlocal van der Waals functional, with spin. DFT starts from a learned potential's guess (PET-MAD or PET-OMat) where that lies near the starting structure, and from the starting structure too where the guess goes far. A few collinear magnetic orders are tried wherever a moment survives, and the relaxation keeps the starting symmetry unless such an order lowers it. All this is at 0 K, for perfectly ordered crystals, without zero-point energy, spin–orbit coupling or a Hubbard U. VASP gives the energies, forces and stresses, and our own optimiser moves the atoms and the cell, with the stress corrected for the finite cutoff."}, "structure": {"cell": {"a": 4.37}, "sites": [["Zr", "3c", 0, 0.5, 0.5], ["Al", "1a", 0, 0, 0]], "relaxed_in": "optB88-vdW", "starting_structure": "a calculated one from the Materials Project", "before_relaxation": {"space_group": "Pm-3m", "cell": {"a": 4.377}, "sites": [["Zr", "3c", 0, 0.5, 0.5], ["Al", "1a", 0, 0, 0]]}}, "values": {"volume_Å3_per_atom": 20.86, "density_g_per_cm3": 5.98, "formation_energy_eV_per_atom": -0.311, "band_gap_eV": 0.0, "magnetic_order": "none"}, "notes_on_the_results": {"notes": ["Relaxed Zr₃Al: space group Pm-3m, 4 atoms in the primitive cell, 20.86 Å³ per atom, 5.98 g/cm³", "Neighbours: Zr has 8 Zr at 3.09 Å and 4 Al at 3.09 Å [cuboctahedron]. Al has 12 Zr at 3.09 Å [cuboctahedron].", "Formation energy: −0.311 eV per atom, from hcp Zr (space group P6_3/mmc) and fcc Al (space group Fm-3m).", "Magnetism: no moments. No lower state came from starting with parallel or opposed spins.", "Band gap (optB88-vdW): none, so it is a metal. The density of states at the Fermi level, averaged over about 0.1 eV, is 0.68 per eV per atom."]}, "run_times": {"this_calculation": ["VASP, optB88-vdW single point, 8 runs (light settings): from 14 s (4 atoms, 250 k-points) to 69 s (8 atoms, 216 k-points, spin-polarised) on 16 vCPUs, summing to 4.8 min.", "The learned potential PET-OMat, finite-difference Hessian to precondition DFT's relaxation, 2 runs (4 atoms): 10 to 12 s each on 4 vCPUs (AMD EPYC).", "VASP, optB88-vdW relaxation, 2 runs (4 atoms): 58 s (256 k-points, 4 steps) and 63 s (1,372 k-points, 3 steps) on 16 vCPUs (AMD EPYC).", "VASP, optB88-vdW single point with band energies (4 atoms, 9×9×9 k-mesh, bands at 68 k-points): 43 s on 16 vCPUs (AMD EPYC).", "Together these used 2.0 vCPU-hours."]}}